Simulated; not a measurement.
{"material": "amorphous Y₀.₈Ba₀.₂O₁.₄ on 4H-SiC", "family": "amorphous insulators on GaN and silicon carbide", "design": {"channel": "4H-SiC", "host": "Y", "guest": "Ba", "share": 0.2, "nitrogen": 0}, "what": "one periodic stack of amorphous Y₀.₈Ba₀.₂O₁.₄ and 4H-SiC(0001), with two interfaces", "formula": "Ba7Y28C120H24O61Si120", "method": "Quenched from the melt with the learned potential PET-MAD, and partly relaxed in r²SCAN with the channel's inner planes held. The barriers use this stack's line-up, HSE06 edges for the channel, and dielectric-dependent PBE0 edges for the vibrating glass. The channel is two mirrored halves, whose backs are capped with hydrogen and face each other across a gap.", "check_against_measurements": {"summary": "Barriers for holes were compared with 18 photoemission values from three groups, mostly of simple oxides on GaN. A change of insulator within one group's values was 0.63 eV off, against 1.03 eV for predicting no change, but among the metal oxides alone it was hardly better than predicting no change. Barriers for electrons failed the same check (1.6 eV off, no better than no change), and oxynitrides, the interface's own dipole and the other properties are unchecked.", "properties": {"barrier for holes": {"bar": "missed, with an error in a change of 0.63 eV, where 0.5 was allowed and predicting no change gives 1.03", "least_change_taken_as_resolved": "0.65 eV"}}, "failed": {"barrier for electrons": "an error in a change of 1.63 eV, against a bar of 0.50 and 1.60 for predicting no change"}}, "known_limit": "Against 12 measured cases on GaN and SiC, ten of this method's conduction edges were within about 0.8 eV, as often high as low. MgO's was about 3 eV too low, and that of an oxide of Al and Ti 1.5 eV too high. So a change in the barrier for electrons between insulators was no better than predicting none.", "caveats": ["By our own rule, a cell is partly crystallised if its cations' strongest Bragg peak is over half a perfect crystal's. Glassy ones have 0.15 to 0.4 of it, and some lie between.", "The hybrid's gaps of these glasses can miss those of real films by about 2 eV either way. Silica's is 9.9 eV against a measured 8.9 (Afanas'ev and Stesmans, 2000), and MgO's barriers on GaN are 2.3 eV for holes and 0.1 for electrons, against a measured 1.2 and 2.8 (Supardan and colleagues, 2019)."], "quench_ps": 13.8, "partly_crystallised": false, "strongest_bragg_peak_of_the_cations": 0.308, "barriers_ev": {"electrons": 0.414, "holes": 1.748}, "r2scan_gap_at_one_k_point_ev": 1.875, "largest_force_left_ev_angstrom": 0.039, "structure_from_learned_potential": {"lattice_angstrom": [[9.228, 5.328, 0.0], [-9.228, 5.328, 0.0], [0.0, 0.0, 47.796]], "sites_fractional": [["Si", 0.9955, 0.4967, 0.574], ["Si", 0.1683, 0.8276, 0.5723], ["Si", 0.9992, 0.0017, 0.5736], ["Si", 0.1653, 0.3381, 0.5742], ["Si", 0.3323, 0.6648, 0.5742], ["Si", 0.3297, 0.1684, 0.5744], ["Si", 0.5, 0.5001, 0.5755], ["Si", 0.6697, 0.8324, 0.575], ["Si", 0.5004, 0.9991, 0.5628], ["Si", 0.6628, 0.3331, 0.5749], ["Si", 0.8307, 0.6652, 0.5741], ["Si", 0.8302, 0.1628, 0.5753], ["C", 0.1663, 0.6622, 0.5597], ["C", 0.3325, 0.0009, 0.5599], ["C", 0.1652, 0.1684, 0.5606], ["C", 0.3347, 0.5014, 0.5607], ["C", 0.501, 0.8312, 0.5606], ["C", 0.4974, 0.3324, 0.5611], ["C", 0.6656, 0.6664, 0.5607], ["C", 0.8318, 0.9987, 0.5606], ["C", 0.6672, 0.1684, 0.5603], ["C", 0.8293, 0.4981, 0.5606], ["C", 0.0011, 0.8333, 0.561], ["C", 0.995, 0.3298, 0.5608], ["Si", 0.166, 0.6648, 0.5207], ["Si", 0.3321, 0.0006, 0.5197], ["Si", 0.1664, 0.1676, 0.5211], ["Si", 0.3333, 0.4999, 0.5212], ["Si", 0.5003, 0.8314, 0.52], ["Si", 0.4995, 0.3341, 0.5214], ["Si", 0.6666, 0.6665, 0.5212], ["Si", 0.8336, 0.9998, 0.5211], ["Si", 0.6685, 0.1687, 0.52], ["Si", 0.8323, 0.4999, 0.5212], ["Si", 0.9995, 0.8328, 0.5211], ["Si", 0.9992, 0.3324, 0.5213], ["C", 0.1667, 0.5, 0.5076], ["C", 0.3333, 0.8333, 0.5076], ["C", 0.1667, 1.0, 0.5076], ["C", 0.3333, 0.3333, 0.5076], ["C", 0.5, 0.6667, 0.5076], ["C", 0.5, 0.1667, 0.5076], ["C", 0.6667, 0.5, 0.5076], ["C", 0.8333, 0.8333, 0.5076], ["C", 0.6667, 1.0, 0.5076], ["C", 0.8333, 0.3333, 0.5076], ["C", 0.0, 0.6667, 0.5076], ["C", 0.0, 0.1667, 0.5076], ["Si", 0.1667, 0.5, 0.468], ["Si", 0.3333, 0.8333, 0.468], ["Si", 0.1667, 1.0, 0.468], ["Si", 0.3333, 0.3333, 0.468], ["Si", 0.5, 0.6667, 0.468], ["Si", 0.5, 0.1667, 0.468], ["Si", 0.6667, 0.5, 0.468], ["Si", 0.8333, 0.8333, 0.468], ["Si", 0.6667, 1.0, 0.468], ["Si", 0.8333, 0.3333, 0.468], ["Si", 0.0, 0.6667, 0.468], ["Si", 0.0, 0.1667, 0.468], ["C", 0.1667, 0.6667, 0.4548], ["C", 0.3333, 0.0, 0.4548], ["C", 0.1667, 0.1667, 0.4548], ["C", 0.3333, 0.5, 0.4548], ["C", 0.5, 0.8333, 0.4548], ["C", 0.5, 0.3333, 0.4548], ["C", 0.6667, 0.6667, 0.4548], ["C", 0.8333, 0.0, 0.4548], ["C", 0.6667, 0.1667, 0.4548], ["C", 0.8333, 0.5, 0.4548], ["C", 0.0, 0.8333, 0.4548], ["C", 0.0, 0.3333, 0.4548], ["Si", 0.1667, 0.6667, 0.4153], ["Si", 0.3333, 0.0, 0.4153], ["Si", 0.1667, 0.1667, 0.4153], ["Si", 0.3333, 0.5, 0.4153], ["Si", 0.5, 0.8333, 0.4153], ["Si", 0.5, 0.3333, 0.4153], ["Si", 0.6667, 0.6667, 0.4153], ["Si", 0.8333, 0.0, 0.4153], ["Si", 0.6667, 0.1667, 0.4153], ["Si", 0.8333, 0.5, 0.4153], ["Si", 0.0, 0.8333, 0.4153], ["Si", 0.0, 0.3333, 0.4153], ["C", 1.0, 0.5, 0.4023], ["C", 0.1667, 0.8333, 0.4023], ["C", 0.0, 0.0, 0.4023], ["C", 0.1667, 0.3333, 0.4023], ["C", 0.3333, 0.6667, 0.4023], ["C", 0.3333, 0.1667, 0.4023], ["C", 0.5, 0.5, 0.4023], ["C", 0.6667, 0.8333, 0.4023], ["C", 0.5, 1.0, 0.4023], ["C", 0.6667, 0.3333, 0.4023], ["C", 0.8333, 0.6667, 0.4023], ["C", 0.8333, 0.1667, 0.4023], ["Si", 1.0, 0.5, 0.3626], ["Si", 0.1667, 0.8333, 0.3626], ["Si", 0.0, 0.0, 0.3626], ["Si", 0.1667, 0.3333, 0.3626], ["Si", 0.3333, 0.6667, 0.3626], ["Si", 0.3333, 0.1667, 0.3626], ["Si", 0.5, 0.5, 0.3626], ["Si", 0.6667, 0.8333, 0.3626], ["Si", 0.5, 1.0, 0.3626], ["Si", 0.6667, 0.3333, 0.3626], ["Si", 0.8333, 0.6667, 0.3626], ["Si", 0.8333, 0.1667, 0.3626], ["C", 0.1667, 0.6667, 0.3494], ["C", 0.3333, 0.0, 0.3494], ["C", 0.1667, 0.1667, 0.3494], ["C", 0.3333, 0.5, 0.3494], ["C", 0.5, 0.8333, 0.3494], ["C", 0.5, 0.3333, 0.3494], ["C", 0.6667, 0.6667, 0.3494], ["C", 0.8333, 0.0, 0.3494], ["C", 0.6667, 0.1667, 0.3494], ["C", 0.8333, 0.5, 0.3494], ["C", 0.0, 0.8333, 0.3494], ["C", 0.0, 0.3333, 0.3494], ["H", 0.1667, 0.6667, 0.3271], ["H", 0.3333, 0.0, 0.3271], ["H", 0.1667, 0.1667, 0.3271], ["H", 0.3333, 0.5, 0.3271], ["H", 0.5, 0.8333, 0.3271], ["H", 0.5, 0.3333, 0.3271], ["H", 0.6667, 0.6667, 0.3271], ["H", 0.8333, 0.0, 0.3271], ["H", 0.6667, 0.1667, 0.3271], ["H", 0.8333, 0.5, 0.3271], ["H", 0.0, 0.8333, 0.3271], ["H", 0.0, 0.3333, 0.3271], ["Si", 0.9999, 0.5021, 0.9985], ["Si", 0.1673, 0.837, 0.9987], ["Si", 0.002, 0.0074, 0.999], ["Si", 0.1712, 0.3348, 0.0008], ["Si", 0.3328, 0.6713, 0.9991], ["Si", 0.3352, 0.1695, 0.9993], ["Si", 0.5057, 0.5037, 0.9994], ["Si", 0.6662, 0.8328, 0.9982], ["Si", 0.4994, 0.0024, 0.9995], ["Si", 0.6722, 0.346, 0.0007], ["Si", 0.8389, 0.6729, 0.9981], ["Si", 0.8326, 0.1685, 0.0057], ["C", 0.1663, 0.669, 0.0125], ["C", 0.3342, 0.0022, 0.0129], ["C", 0.1691, 0.169, 0.0136], ["C", 0.3365, 0.5049, 0.0125], ["C", 0.5011, 0.836, 0.0124], ["C", 0.5003, 0.3359, 0.0135], ["C", 0.6703, 0.6703, 0.0126], ["C", 0.8319, 0.0001, 0.013], ["C", 0.6665, 0.1713, 0.013], ["C", 0.8392, 0.5073, 0.0135], ["C", 0.0027, 0.8401, 0.0123], ["C", 0.0021, 0.3357, 0.013], ["Si", 0.1663, 0.6673, 0.0521], ["Si", 0.3329, 1.0, 0.0523], ["Si", 0.1675, 0.1667, 0.0527], ["Si", 0.3344, 0.5011, 0.0523], ["Si", 0.4998, 0.8332, 0.0521], ["Si", 0.4997, 0.334, 0.0526], ["Si", 0.6673, 0.6671, 0.0521], ["Si", 0.833, 0.999, 0.053], ["Si", 0.666, 0.1673, 0.0531], ["Si", 0.8348, 0.5022, 0.0525], ["Si", 0.0006, 0.8344, 0.0519], ["Si", 0.0006, 0.3342, 0.0531], ["C", 0.1667, 0.5, 0.0657], ["C", 0.3333, 0.8333, 0.0657], ["C", 0.1667, 1.0, 0.0657], ["C", 0.3333, 0.3333, 0.0657], ["C", 0.5, 0.6667, 0.0657], ["C", 0.5, 0.1667, 0.0657], ["C", 0.6667, 0.5, 0.0657], ["C", 0.8333, 0.8333, 0.0657], ["C", 0.6667, 1.0, 0.0657], ["C", 0.8333, 0.3333, 0.0657], ["C", 0.0, 0.6667, 0.0657], ["C", 0.0, 0.1667, 0.0657], ["Si", 0.1667, 0.5, 0.1054], ["Si", 0.3333, 0.8333, 0.1054], ["Si", 0.1667, 1.0, 0.1054], ["Si", 0.3333, 0.3333, 0.1054], ["Si", 0.5, 0.6667, 0.1054], ["Si", 0.5, 0.1667, 0.1054], ["Si", 0.6667, 0.5, 0.1054], ["Si", 0.8333, 0.8333, 0.1054], ["Si", 0.6667, 1.0, 0.1054], ["Si", 0.8333, 0.3333, 0.1054], ["Si", 0.0, 0.6667, 0.1054], ["Si", 0.0, 0.1667, 0.1054], ["C", 0.1667, 0.6667, 0.1186], ["C", 0.3333, 0.0, 0.1186], ["C", 0.1667, 0.1667, 0.1186], ["C", 0.3333, 0.5, 0.1186], ["C", 0.5, 0.8333, 0.1186], ["C", 0.5, 0.3333, 0.1186], ["C", 0.6667, 0.6667, 0.1186], ["C", 0.8333, 0.0, 0.1186], ["C", 0.6667, 0.1667, 0.1186], ["C", 0.8333, 0.5, 0.1186], ["C", 0.0, 0.8333, 0.1186], ["C", 0.0, 0.3333, 0.1186], ["Si", 0.1667, 0.6667, 0.158], ["Si", 0.3333, 0.0, 0.158], ["Si", 0.1667, 0.1667, 0.158], ["Si", 0.3333, 0.5, 0.158], ["Si", 0.5, 0.8333, 0.158], ["Si", 0.5, 0.3333, 0.158], ["Si", 0.6667, 0.6667, 0.158], ["Si", 0.8333, 0.0, 0.158], ["Si", 0.6667, 0.1667, 0.158], ["Si", 0.8333, 0.5, 0.158], ["Si", 0.0, 0.8333, 0.158], ["Si", 0.0, 0.3333, 0.158], ["C", 1.0, 0.5, 0.1711], ["C", 0.1667, 0.8333, 0.1711], ["C", 0.0, 0.0, 0.1711], ["C", 0.1667, 0.3333, 0.1711], ["C", 0.3333, 0.6667, 0.1711], ["C", 0.3333, 0.1667, 0.1711], ["C", 0.5, 0.5, 0.1711], ["C", 0.6667, 0.8333, 0.1711], ["C", 0.5, 1.0, 0.1711], ["C", 0.6667, 0.3333, 0.1711], ["C", 0.8333, 0.6667, 0.1711], ["C", 0.8333, 0.1667, 0.1711], ["Si", 1.0, 0.5, 0.2107], ["Si", 0.1667, 0.8333, 0.2107], ["Si", 0.0, 0.0, 0.2107], ["Si", 0.1667, 0.3333, 0.2107], ["Si", 0.3333, 0.6667, 0.2107], ["Si", 0.3333, 0.1667, 0.2107], ["Si", 0.5, 0.5, 0.2107], ["Si", 0.6667, 0.8333, 0.2107], ["Si", 0.5, 1.0, 0.2107], ["Si", 0.6667, 0.3333, 0.2107], ["Si", 0.8333, 0.6667, 0.2107], ["Si", 0.8333, 0.1667, 0.2107], ["C", 0.1667, 0.6667, 0.2239], ["C", 0.3333, 0.0, 0.2239], ["C", 0.1667, 0.1667, 0.2239], ["C", 0.3333, 0.5, 0.2239], ["C", 0.5, 0.8333, 0.2239], ["C", 0.5, 0.3333, 0.2239], ["C", 0.6667, 0.6667, 0.2239], ["C", 0.8333, 0.0, 0.2239], ["C", 0.6667, 0.1667, 0.2239], ["C", 0.8333, 0.5, 0.2239], ["C", 0.0, 0.8333, 0.2239], ["C", 0.0, 0.3333, 0.2239], ["H", 0.1667, 0.6667, 0.2463], ["H", 0.3333, 0.0, 0.2463], ["H", 0.1667, 0.1667, 0.2463], ["H", 0.3333, 0.5, 0.2463], ["H", 0.5, 0.8333, 0.2463], ["H", 0.5, 0.3333, 0.2463], ["H", 0.6667, 0.6667, 0.2463], ["H", 0.8333, 0.0, 0.2463], ["H", 0.6667, 0.1667, 0.2463], ["H", 0.8333, 0.5, 0.2463], ["H", 0.0, 0.8333, 0.2463], ["H", 0.0, 0.3333, 0.2463], ["Y", 0.5828, 0.9173, 0.9332], ["O", 0.9225, 0.2189, 0.8669], ["O", 0.3089, 0.5418, 0.8503], ["O", 0.3614, 0.0966, 0.9085], ["Y", 0.5053, 0.6595, 0.6403], ["O", 0.4584, 0.8897, 0.8467], ["Y", 0.9769, 0.2229, 0.94], ["O", 0.8594, 0.7262, 0.7336], ["O", 0.5056, 0.013, 0.9655], ["Y", 0.395, 0.843, 0.6892], ["O", 0.3344, 0.0852, 0.8473], ["O", 0.2146, 0.8561, 0.7203], ["O", 0.5088, 0.5057, 0.6093], ["O", 0.1481, 0.7822, 0.8437], ["O", 0.0478, 0.1127, 0.9114], ["O", 0.3621, 0.767, 0.9078], ["Y", 0.4993, 0.3292, 0.6964], ["Y", 0.026, 0.8223, 0.6332], ["O", 0.2949, 0.2465, 0.6743], ["Y", 0.3132, 0.2299, 0.7587], ["O", 0.9641, 0.5116, 0.8813], ["O", 0.2276, 0.8421, 0.659], ["O", 0.6175, 0.8981, 0.6643], ["O", 0.2013, 0.8526, 0.7807], ["Ba", 0.9506, 0.5769, 0.7079], ["O", 0.9962, 0.0044, 0.6081], ["O", 0.7169, 0.3793, 0.6836], ["O", 0.7373, 0.1608, 0.9262], ["Y", 0.0621, 0.8885, 0.7499], ["Y", 0.5275, 0.1073, 0.8226], ["Y", 0.2219, 0.0116, 0.6884], ["O", 0.1107, 0.8138, 0.9054], ["O", 0.5104, 0.5069, 0.9653], ["O", 0.6496, 0.389, 0.9086], ["O", 0.9528, 0.6191, 0.6564], ["O", 0.3186, 0.6263, 0.6691], ["Y", 0.4831, 0.7231, 0.8755], ["Ba", 0.4746, 0.0464, 0.6283], ["O", 0.8053, 0.1424, 0.6088], ["Y", 0.1082, 0.4273, 0.8736], ["O", 0.3458, 0.6772, 0.6084], ["Y", 0.8284, 0.0106, 0.6404], ["Y", 0.1612, 0.9745, 0.8174], ["O", 0.3181, 0.1543, 0.6084], ["O", 0.8454, 0.6786, 0.9646], ["O", 0.3833, 0.4105, 0.7276], ["Y", 0.4277, 0.9916, 0.756], ["O", 0.6096, 0.0486, 0.7851], ["Y", 0.8875, 0.9922, 0.8789], ["Ba", 0.8831, 0.1368, 0.7761], ["O", 0.1717, 0.3325, 0.9669], ["Y", 0.7298, 0.4888, 0.6416], ["O", 0.6673, 0.8318, 0.6092], ["Y", 0.7712, 0.2959, 0.8851], ["Ba", 0.2804, 0.7037, 0.8123], ["Y", 0.139, 0.6625, 0.9342], ["Y", 0.3398, 0.5073, 0.9402], ["Ba", 0.7371, 0.1611, 0.6983], ["O", 0.3298, 0.6759, 0.9645], ["O", 0.6769, 0.3643, 0.9677], ["O", 0.6665, 0.9144, 0.892], ["O", 0.3354, 0.1643, 0.9651], ["O", 0.6673, 0.8362, 0.9643], ["O", 0.3936, 0.1448, 0.791], ["O", 0.1898, 0.827, 0.6058], ["O", 0.9876, 0.2064, 0.6669], ["O", 0.8131, 0.7518, 0.8965], ["Y", 0.1536, 0.0055, 0.9347], ["O", 0.9733, 0.9121, 0.8463], ["O", 0.5238, 0.8936, 0.7271], ["Y", 0.1348, 0.2784, 0.7042], ["O", 0.9685, 0.2773, 0.731], ["O", 0.6538, 0.3193, 0.6088], ["O", 0.1323, 0.4366, 0.9181], ["O", 0.6497, 0.2862, 0.8494], ["Y", 0.695, 0.5952, 0.9299], ["Y", 0.16, 0.6224, 0.6377], ["O", 0.1689, 0.3506, 0.6078], ["O", 0.0015, 0.0307, 0.9655], ["O", 0.0343, 0.979, 0.6612], ["O", 0.1407, 0.095, 0.7247], ["O", 0.9952, 0.5009, 0.6073], ["O", 0.4475, 0.1785, 0.7328], ["O", 0.4585, 0.0864, 0.6792], ["O", 0.0036, 0.4915, 0.9648], ["Ba", 0.6145, 0.6948, 0.7172], ["O", 0.1668, 0.8372, 0.9644], ["Y", 0.9545, 0.7134, 0.8705], ["Y", 0.3106, 0.9186, 0.8776], ["Y", 0.5392, 0.2066, 0.9394], ["O", 0.4885, 0.5625, 0.906], ["O", 0.0857, 0.0622, 0.7813], ["Ba", 0.4457, 0.3272, 0.8722], ["Y", 0.1729, 0.2006, 0.636], ["O", 0.599, 0.56, 0.669], ["O", 0.8308, 0.6686, 0.6083]]}, "structure_after_r2scan": {"lattice_angstrom": [[9.228, 5.328, 0.0], [-9.228, 5.328, 0.0], [0.0, 0.0, 47.796]], "sites_fractional": [["Si", 0.9947, 0.4955, 0.5739], ["Si", 0.168, 0.8265, 0.5722], ["Si", 0.9989, 0.9999, 0.5735], ["Si", 0.165, 0.3366, 0.5743], ["Si", 0.3317, 0.6636, 0.5739], ["Si", 0.3298, 0.1667, 0.5743], ["Si", 0.4994, 0.498, 0.5751], ["Si", 0.6688, 0.8308, 0.5745], ["Si", 0.5, 0.9982, 0.5634], ["Si", 0.662, 0.331, 0.5747], ["Si", 0.8297, 0.6634, 0.5741], ["Si", 0.8297, 0.1615, 0.575], ["C", 0.1655, 0.6611, 0.5596], ["C", 0.3321, 0.9994, 0.5597], ["C", 0.1649, 0.1671, 0.5607], ["C", 0.334, 0.4998, 0.5607], ["C", 0.5004, 0.8305, 0.5604], ["C", 0.497, 0.3309, 0.5609], ["C", 0.665, 0.6648, 0.5606], ["C", 0.8318, 0.9975, 0.5605], ["C", 0.6668, 0.1669, 0.5601], ["C", 0.8288, 0.4969, 0.5606], ["C", 0.0004, 0.8318, 0.5611], ["C", 0.9951, 0.3291, 0.5609], ["Si", 0.1658, 0.6644, 0.5207], ["Si", 0.3323, 0.0004, 0.5197], ["Si", 0.1665, 0.1676, 0.5212], ["Si", 0.3331, 0.4996, 0.5213], ["Si", 0.5002, 0.8315, 0.5199], ["Si", 0.4994, 0.3338, 0.5214], ["Si", 0.6667, 0.6662, 0.5212], ["Si", 0.8337, 0.9996, 0.5211], ["Si", 0.6681, 0.1683, 0.5199], ["Si", 0.832, 0.4996, 0.5213], ["Si", 0.9993, 0.8324, 0.5212], ["Si", 0.9992, 0.3322, 0.5214], ["C", 0.1667, 0.5, 0.5076], ["C", 0.3333, 0.8333, 0.5076], ["C", 0.1667, 1.0, 0.5076], ["C", 0.3333, 0.3333, 0.5076], ["C", 0.5, 0.6667, 0.5076], ["C", 0.5, 0.1667, 0.5076], ["C", 0.6667, 0.5, 0.5076], ["C", 0.8333, 0.8333, 0.5076], ["C", 0.6667, 1.0, 0.5076], ["C", 0.8333, 0.3333, 0.5076], ["C", 0.0, 0.6667, 0.5076], ["C", 0.0, 0.1667, 0.5076], ["Si", 0.1667, 0.5, 0.468], ["Si", 0.3333, 0.8333, 0.468], ["Si", 0.1667, 1.0, 0.468], ["Si", 0.3333, 0.3333, 0.468], ["Si", 0.5, 0.6667, 0.468], ["Si", 0.5, 0.1667, 0.468], ["Si", 0.6667, 0.5, 0.468], ["Si", 0.8333, 0.8333, 0.468], ["Si", 0.6667, 1.0, 0.468], ["Si", 0.8333, 0.3333, 0.468], ["Si", 0.0, 0.6667, 0.468], ["Si", 0.0, 0.1667, 0.468], ["C", 0.1667, 0.6667, 0.4548], ["C", 0.3333, 0.0, 0.4548], ["C", 0.1667, 0.1667, 0.4548], ["C", 0.3333, 0.5, 0.4548], ["C", 0.5, 0.8333, 0.4548], ["C", 0.5, 0.3333, 0.4548], ["C", 0.6667, 0.6667, 0.4548], ["C", 0.8333, 0.0, 0.4548], ["C", 0.6667, 0.1667, 0.4548], ["C", 0.8333, 0.5, 0.4548], ["C", 0.0, 0.8333, 0.4548], ["C", 0.0, 0.3333, 0.4548], ["Si", 0.1667, 0.6667, 0.4153], ["Si", 0.3333, 0.0, 0.4153], ["Si", 0.1667, 0.1667, 0.4153], ["Si", 0.3333, 0.5, 0.4153], ["Si", 0.5, 0.8333, 0.4153], ["Si", 0.5, 0.3333, 0.4153], ["Si", 0.6667, 0.6667, 0.4153], ["Si", 0.8333, 0.0, 0.4153], ["Si", 0.6667, 0.1667, 0.4153], ["Si", 0.8333, 0.5, 0.4153], ["Si", 0.0, 0.8333, 0.4153], ["Si", 0.0, 0.3333, 0.4153], ["C", 1.0, 0.5, 0.4023], ["C", 0.1667, 0.8333, 0.4023], ["C", 0.0, 0.0, 0.4023], ["C", 0.1667, 0.3333, 0.4023], ["C", 0.3333, 0.6667, 0.4023], ["C", 0.3333, 0.1667, 0.4023], ["C", 0.5, 0.5, 0.4023], ["C", 0.6667, 0.8333, 0.4023], ["C", 0.5, 1.0, 0.4023], ["C", 0.6667, 0.3333, 0.4023], ["C", 0.8333, 0.6667, 0.4023], ["C", 0.8333, 0.1667, 0.4023], ["Si", 1.0, 0.5, 0.3626], ["Si", 0.1667, 0.8333, 0.3626], ["Si", 0.0, 0.0, 0.3626], ["Si", 0.1667, 0.3333, 0.3626], ["Si", 0.3333, 0.6667, 0.3626], ["Si", 0.3333, 0.1667, 0.3626], ["Si", 0.5, 0.5, 0.3626], ["Si", 0.6667, 0.8333, 0.3626], ["Si", 0.5, 1.0, 0.3626], ["Si", 0.6667, 0.3333, 0.3626], ["Si", 0.8333, 0.6667, 0.3626], ["Si", 0.8333, 0.1667, 0.3626], ["C", 0.1667, 0.6667, 0.3494], ["C", 0.3333, 0.0, 0.3494], ["C", 0.1667, 0.1667, 0.3494], ["C", 0.3333, 0.5, 0.3494], ["C", 0.5, 0.8333, 0.3494], ["C", 0.5, 0.3333, 0.3494], ["C", 0.6667, 0.6667, 0.3494], ["C", 0.8333, 0.0, 0.3494], ["C", 0.6667, 0.1667, 0.3494], ["C", 0.8333, 0.5, 0.3494], ["C", 0.0, 0.8333, 0.3494], ["C", 0.0, 0.3333, 0.3494], ["H", 0.1667, 0.6667, 0.3271], ["H", 0.3333, 0.0, 0.3271], ["H", 0.1667, 0.1667, 0.3271], ["H", 0.3333, 0.5, 0.3271], ["H", 0.5, 0.8333, 0.3271], ["H", 0.5, 0.3333, 0.3271], ["H", 0.6667, 0.6667, 0.3271], ["H", 0.8333, 0.0, 0.3271], ["H", 0.6667, 0.1667, 0.3271], ["H", 0.8333, 0.5, 0.3271], ["H", 0.0, 0.8333, 0.3271], ["H", 0.0, 0.3333, 0.3271], ["Si", 0.9987, 0.5002, 0.9989], ["Si", 0.1672, 0.8339, 0.9992], ["Si", 0.003, 0.0051, 0.9989], ["Si", 0.1703, 0.3318, 0.0006], ["Si", 0.3328, 0.6684, 0.9994], ["Si", 0.3352, 0.1669, 0.9991], ["Si", 0.5045, 0.5016, 0.9996], ["Si", 0.6657, 0.8308, 0.9987], ["Si", 0.4986, 0.9983, 0.9999], ["Si", 0.6712, 0.3447, 0.0005], ["Si", 0.8378, 0.6705, 0.9981], ["Si", 0.8319, 0.167, 0.0082], ["C", 0.1663, 0.6667, 0.0126], ["C", 0.3341, 0.0001, 0.0129], ["C", 0.1693, 0.1671, 0.0134], ["C", 0.3353, 0.502, 0.0125], ["C", 0.5008, 0.8334, 0.0127], ["C", 0.4998, 0.334, 0.0133], ["C", 0.6697, 0.6683, 0.0126], ["C", 0.8326, 0.9992, 0.0128], ["C", 0.6656, 0.1697, 0.0129], ["C", 0.8379, 0.505, 0.0135], ["C", 0.0022, 0.8377, 0.0122], ["C", 0.0016, 0.3337, 0.0131], ["Si", 0.1663, 0.6671, 0.0522], ["Si", 0.3328, 0.9995, 0.0523], ["Si", 0.1679, 0.1663, 0.0525], ["Si", 0.3343, 0.5005, 0.0522], ["Si", 0.4994, 0.8324, 0.0523], ["Si", 0.4996, 0.3337, 0.0524], ["Si", 0.667, 0.6666, 0.052], ["Si", 0.8331, 0.9987, 0.0532], ["Si", 0.6656, 0.1672, 0.0533], ["Si", 0.8344, 0.502, 0.0524], ["Si", 0.0007, 0.8341, 0.0519], ["Si", 0.0007, 0.3341, 0.0534], ["C", 0.1667, 0.5, 0.0657], ["C", 0.3333, 0.8333, 0.0657], ["C", 0.1667, 1.0, 0.0657], ["C", 0.3333, 0.3333, 0.0657], ["C", 0.5, 0.6667, 0.0657], ["C", 0.5, 0.1667, 0.0657], ["C", 0.6667, 0.5, 0.0657], ["C", 0.8333, 0.8333, 0.0657], ["C", 0.6667, 1.0, 0.0657], ["C", 0.8333, 0.3333, 0.0657], ["C", 0.0, 0.6667, 0.0657], ["C", 0.0, 0.1667, 0.0657], ["Si", 0.1667, 0.5, 0.1054], ["Si", 0.3333, 0.8333, 0.1054], ["Si", 0.1667, 1.0, 0.1054], ["Si", 0.3333, 0.3333, 0.1054], ["Si", 0.5, 0.6667, 0.1054], ["Si", 0.5, 0.1667, 0.1054], ["Si", 0.6667, 0.5, 0.1054], ["Si", 0.8333, 0.8333, 0.1054], ["Si", 0.6667, 1.0, 0.1054], ["Si", 0.8333, 0.3333, 0.1054], ["Si", 0.0, 0.6667, 0.1054], ["Si", 0.0, 0.1667, 0.1054], ["C", 0.1667, 0.6667, 0.1186], ["C", 0.3333, 0.0, 0.1186], ["C", 0.1667, 0.1667, 0.1186], ["C", 0.3333, 0.5, 0.1186], ["C", 0.5, 0.8333, 0.1186], ["C", 0.5, 0.3333, 0.1186], ["C", 0.6667, 0.6667, 0.1186], ["C", 0.8333, 0.0, 0.1186], ["C", 0.6667, 0.1667, 0.1186], ["C", 0.8333, 0.5, 0.1186], ["C", 0.0, 0.8333, 0.1186], ["C", 0.0, 0.3333, 0.1186], ["Si", 0.1667, 0.6667, 0.158], ["Si", 0.3333, 0.0, 0.158], ["Si", 0.1667, 0.1667, 0.158], ["Si", 0.3333, 0.5, 0.158], ["Si", 0.5, 0.8333, 0.158], ["Si", 0.5, 0.3333, 0.158], ["Si", 0.6667, 0.6667, 0.158], ["Si", 0.8333, 0.0, 0.158], ["Si", 0.6667, 0.1667, 0.158], ["Si", 0.8333, 0.5, 0.158], ["Si", 0.0, 0.8333, 0.158], ["Si", 0.0, 0.3333, 0.158], ["C", 1.0, 0.5, 0.1711], ["C", 0.1667, 0.8333, 0.1711], ["C", 0.0, 0.0, 0.1711], ["C", 0.1667, 0.3333, 0.1711], ["C", 0.3333, 0.6667, 0.1711], ["C", 0.3333, 0.1667, 0.1711], ["C", 0.5, 0.5, 0.1711], ["C", 0.6667, 0.8333, 0.1711], ["C", 0.5, 1.0, 0.1711], ["C", 0.6667, 0.3333, 0.1711], ["C", 0.8333, 0.6667, 0.1711], ["C", 0.8333, 0.1667, 0.1711], ["Si", 1.0, 0.5, 0.2107], ["Si", 0.1667, 0.8333, 0.2107], ["Si", 0.0, 0.0, 0.2107], ["Si", 0.1667, 0.3333, 0.2107], ["Si", 0.3333, 0.6667, 0.2107], ["Si", 0.3333, 0.1667, 0.2107], ["Si", 0.5, 0.5, 0.2107], ["Si", 0.6667, 0.8333, 0.2107], ["Si", 0.5, 1.0, 0.2107], ["Si", 0.6667, 0.3333, 0.2107], ["Si", 0.8333, 0.6667, 0.2107], ["Si", 0.8333, 0.1667, 0.2107], ["C", 0.1667, 0.6667, 0.2239], ["C", 0.3333, 0.0, 0.2239], ["C", 0.1667, 0.1667, 0.2239], ["C", 0.3333, 0.5, 0.2239], ["C", 0.5, 0.8333, 0.2239], ["C", 0.5, 0.3333, 0.2239], ["C", 0.6667, 0.6667, 0.2239], ["C", 0.8333, 0.0, 0.2239], ["C", 0.6667, 0.1667, 0.2239], ["C", 0.8333, 0.5, 0.2239], ["C", 0.0, 0.8333, 0.2239], ["C", 0.0, 0.3333, 0.2239], ["H", 0.1667, 0.6667, 0.2463], ["H", 0.3333, 0.0, 0.2463], ["H", 0.1667, 0.1667, 0.2463], ["H", 0.3333, 0.5, 0.2463], ["H", 0.5, 0.8333, 0.2463], ["H", 0.5, 0.3333, 0.2463], ["H", 0.6667, 0.6667, 0.2463], ["H", 0.8333, 0.0, 0.2463], ["H", 0.6667, 0.1667, 0.2463], ["H", 0.8333, 0.5, 0.2463], ["H", 0.0, 0.8333, 0.2463], ["H", 0.0, 0.3333, 0.2463], ["Y", 0.5772, 0.9029, 0.9336], ["O", 0.9187, 0.1955, 0.8693], ["O", 0.3055, 0.5227, 0.8502], ["O", 0.3634, 0.0768, 0.9089], ["Y", 0.5042, 0.6548, 0.6392], ["O", 0.4519, 0.8688, 0.8473], ["Y", 0.9789, 0.2045, 0.9383], ["O", 0.8523, 0.7104, 0.7333], ["O", 0.5056, 0.0044, 0.9659], ["Y", 0.3947, 0.8341, 0.6886], ["O", 0.3229, 0.0626, 0.847], ["O", 0.2161, 0.8434, 0.7205], ["O", 0.5072, 0.5009, 0.609], ["O", 0.1428, 0.7619, 0.8436], ["O", 0.0546, 0.0974, 0.9104], ["O", 0.3595, 0.7473, 0.9081], ["Y", 0.4952, 0.3197, 0.6966], ["Y", 0.0242, 0.8152, 0.6331], ["O", 0.2916, 0.2347, 0.6746], ["Y", 0.3014, 0.2105, 0.7584], ["O", 0.9535, 0.4849, 0.8775], ["O", 0.2256, 0.8318, 0.6591], ["O", 0.6152, 0.8895, 0.6637], ["O", 0.1919, 0.8304, 0.7807], ["Ba", 0.9459, 0.562, 0.7069], ["O", 0.9959, 0.0011, 0.6082], ["O", 0.7116, 0.3702, 0.6831], ["O", 0.7383, 0.1462, 0.9271], ["Y", 0.0558, 0.868, 0.7497], ["Y", 0.5143, 0.0827, 0.8224], ["Y", 0.2219, 0.0012, 0.6887], ["O", 0.1077, 0.7952, 0.9056], ["O", 0.508, 0.5039, 0.9653], ["O", 0.6486, 0.3712, 0.9082], ["O", 0.9493, 0.6124, 0.6564], ["O", 0.3185, 0.6188, 0.6684], ["Y", 0.4802, 0.7044, 0.8759], ["Ba", 0.4724, 0.0386, 0.6277], ["O", 0.8033, 0.1396, 0.6085], ["Y", 0.1033, 0.407, 0.8733], ["O", 0.3455, 0.6759, 0.6081], ["Y", 0.8269, 0.0057, 0.6389], ["Y", 0.1486, 0.949, 0.8174], ["O", 0.3179, 0.1497, 0.6083], ["O", 0.8441, 0.6742, 0.9646], ["O", 0.3711, 0.3924, 0.7279], ["Y", 0.4165, 0.9728, 0.7555], ["O", 0.5889, 0.0118, 0.7857], ["Y", 0.8841, 0.9678, 0.8796], ["Ba", 0.8511, 0.0832, 0.7713], ["O", 0.1668, 0.3274, 0.9667], ["Y", 0.7267, 0.4829, 0.641], ["O", 0.6654, 0.8287, 0.6087], ["Y", 0.7652, 0.2723, 0.8847], ["Ba", 0.277, 0.6851, 0.8124], ["Y", 0.1415, 0.6545, 0.9358], ["Y", 0.337, 0.499, 0.94], ["Ba", 0.7312, 0.1484, 0.6965], ["O", 0.3313, 0.6706, 0.9646], ["O", 0.6741, 0.3607, 0.9673], ["O", 0.664, 0.8938, 0.8929], ["O", 0.3359, 0.1591, 0.9647], ["O", 0.6694, 0.8354, 0.9648], ["O", 0.3843, 0.1224, 0.7899], ["O", 0.1896, 0.8256, 0.6057], ["O", 0.9865, 0.1978, 0.6659], ["O", 0.8105, 0.7305, 0.8971], ["Y", 0.1551, 0.9922, 0.9351], ["O", 0.9603, 0.8832, 0.8462], ["O", 0.5305, 0.8927, 0.7261], ["Y", 0.1279, 0.2604, 0.7038], ["O", 0.9577, 0.2542, 0.7302], ["O", 0.6514, 0.3138, 0.6085], ["O", 0.1275, 0.4226, 0.9176], ["O", 0.6373, 0.2566, 0.8497], ["Y", 0.6914, 0.5746, 0.9307], ["Y", 0.1593, 0.6162, 0.6372], ["O", 0.1682, 0.3468, 0.6081], ["O", 0.0028, 0.0256, 0.9652], ["O", 0.0381, 0.9726, 0.6614], ["O", 0.131, 0.0757, 0.7248], ["O", 0.9926, 0.4997, 0.6072], ["O", 0.4349, 0.1613, 0.732], ["O", 0.4571, 0.0755, 0.6788], ["O", 0.0022, 0.4885, 0.9653], ["Ba", 0.6133, 0.687, 0.7152], ["O", 0.1679, 0.8311, 0.9649], ["Y", 0.9498, 0.6903, 0.8708], ["Y", 0.3052, 0.8989, 0.8775], ["Y", 0.5404, 0.194, 0.9399], ["O", 0.4848, 0.5427, 0.906], ["O", 0.0729, 0.0351, 0.7811], ["Ba", 0.439, 0.3048, 0.873], ["Y", 0.1738, 0.1944, 0.6356], ["O", 0.5952, 0.5524, 0.6686], ["O", 0.8284, 0.6653, 0.6084]]}, "definitions": "The barrier for holes is the channel's valence edge less the insulator's, and that for electrons is the insulator's conduction edge less the channel's. By our own rule, the glass's valence edge passes over one filled level for every 20 anions, which in oxides usually puts it 0.2 to 0.7 eV under the highest, and with nitrogen can put it further. Its conduction edge passes over up to as many empty levels that are spread over fewer than ten atoms.", "run_times": ["r²SCAN and HSE06 on the channel's crystal (8 atoms): 8 s on 16 vCPUs (Intel Xeon).", "melt, quench and vibrations of the glass with PET-MAD, 6 runs (96 atoms): 862 to 2,388 s each on 4 vCPUs (AMD EPYC, Intel Xeon).", "r²SCAN relaxation of the glass in the DFT code, 6 runs (96 atoms): 106 to 555 s each on 16 vCPUs (AMD EPYC).", "levels of the glass in the DFT code, once with HSE06 and twice with dielectric-dependent PBE0, 6 runs (96 atoms): 224 to 591 s each on 16 vCPUs (AMD EPYC, Intel Xeon).", "melt and quench of the insulator on the channel with PET-MAD, 10 runs (264 atoms): 1,088 to 1,526 s each on 16 vCPUs (AMD EPYC).", "r²SCAN relaxation of the stack in the DFT code, 10 runs (360 atoms): 219 to 447 s each on 16 vCPUs (AMD EPYC)."]}